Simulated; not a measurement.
{"formula": "Ba2MgZrS5", "space_group": "Cmc2_1", "property": "infrared spectrum", "method": {"name": "r²SCAN+rVV10, from the harmonic vibrations at Γ and the Born charges, with the response to a field in r²SCAN", "program": "dft", "known_error": "In our tests of r²SCAN on 200 measured infrared and Raman lines of 41 crystals, half of the frequencies were within 1.6% and nine in ten within 7%, soft ones worst, but no intensity was compared with a measurement."}, "notes": ["By symmetry, the optical modes are 9A2, seen in Raman spectra alone; and 17A1 + 8B1 + 17B2, seen in both Raman and infrared spectra.", "Only a few kinds of bond are examined in naming a mode's motion, so it may also stretch others.", "The lines are at their harmonic, transverse frequencies. Stability away from Γ wasn't calculated. Intensities are areas, averaged over directions and for a mole of the formula as it's written. A relative one has the largest as 100, and is null where symmetry forbids the line. Brackets give the direction of the field that is absorbed. Only the main shares of the kinetic energy are given.", "The remaining notes are on the crystal's structure and ground state.", "The gap in r²SCAN+rVV10 is typically 20 to 30% too narrow, by our tests."], "structure": {"cell": {"a": 4.024, "b": 17.643, "c": 12.822}, "sites": [["Ba", "4a", 0, 0.1071, 0], ["Ba", "4a", 0, 0.1303, 0.378], ["Mg", "4a", 0, 0.4456, 0.2342], ["Zr", "4a", 0, 0.212, 0.6677], ["S", "4a", 0, 0.0644, 0.6317], ["S", "4a", 0, 0.283, 0.0366], ["S", "4a", 0, 0.3073, 0.3023], ["S", "4a", 0, 0.3515, 0.684], ["S", "4a", 0, 0.498, 0.9012]], "relaxed_in": "r²SCAN+rVV10", "starting_structure": "a calculated one from the Alexandria database"}, "values": {"infrared_active_lines": 42, "strongest_line_cm-1": 228, "its_intensity_km_per_mol": 1067, "total_intensity_km_per_mol": 4769, "highest_polar_longitudinal_frequency_cm-1": 428, "lines": [{"frequency_cm-1": 44, "symmetry": "A2", "relative_intensity": null, "raman_active": true, "kinetic_energy": "Zr 88%"}, {"frequency_cm-1": 52, "symmetry": "B1 (∥ a)", "relative_intensity": 40, "raman_active": true, "kinetic_energy": "Zr 80%, Ba 17%", "motion": "stretches Zr–S"}, {"frequency_cm-1": 52, "symmetry": "A1 (∥ c)", "relative_intensity": 2, "raman_active": true, "kinetic_energy": "Ba 62%, S 23%"}, {"frequency_cm-1": 57, "symmetry": "B2 (∥ b)", "relative_intensity": 0, "raman_active": true, "kinetic_energy": "Ba 89%"}, {"frequency_cm-1": 59, "symmetry": "A2", "relative_intensity": null, "raman_active": true, "kinetic_energy": "Ba 85%"}, {"frequency_cm-1": 64, "symmetry": "A1 (∥ c)", "relative_intensity": 0, "raman_active": true, "kinetic_energy": "Ba 52%, S 22%, Zr 22%"}, {"frequency_cm-1": 72, "symmetry": "A1 (∥ c)", "relative_intensity": 1, "raman_active": true, "kinetic_energy": "Ba 75%"}, {"frequency_cm-1": 79, "symmetry": "A2", "relative_intensity": null, "raman_active": true, "kinetic_energy": "Ba 91%"}, {"frequency_cm-1": 85, "symmetry": "B1 (∥ a)", "relative_intensity": 10, "raman_active": true, "kinetic_energy": "Ba 91%"}, {"frequency_cm-1": 87, "symmetry": "B2 (∥ b)", "relative_intensity": 0, "raman_active": true, "kinetic_energy": "Zr 40%, Ba 31%, S 27%"}, {"frequency_cm-1": 99, "symmetry": "B2 (∥ b)", "relative_intensity": 4, "raman_active": true, "kinetic_energy": "Ba 64%, S 21%"}, {"frequency_cm-1": 100, "symmetry": "A2", "relative_intensity": null, "raman_active": true, "kinetic_energy": "S 67%, Mg 23%", "motion": "stretches Zr–S"}, {"frequency_cm-1": 100, "symmetry": "B1 (∥ a)", "relative_intensity": 49, "raman_active": true, "kinetic_energy": "S 53%, Ba 29%, Mg 16%"}, {"frequency_cm-1": 102, "symmetry": "B2 (∥ b)", "relative_intensity": 2, "raman_active": true, "kinetic_energy": "Ba 71%, S 22%"}, {"frequency_cm-1": 102, "symmetry": "A1 (∥ c)", "relative_intensity": 11, "raman_active": true, "kinetic_energy": "S 48%, Ba 26%, Mg 17%"}, {"frequency_cm-1": 115, "symmetry": "B2 (∥ b)", "relative_intensity": 2, "raman_active": true, "kinetic_energy": "Ba 35%, S 33%, Zr 24%"}, {"frequency_cm-1": 121, "symmetry": "A1 (∥ c)", "relative_intensity": 4, "raman_active": true, "kinetic_energy": "S 39%, Ba 31%, Zr 25%"}, {"frequency_cm-1": 129, "symmetry": "A1 (∥ c)", "relative_intensity": 1, "raman_active": true, "kinetic_energy": "Ba 74%, S 21%"}, {"frequency_cm-1": 131, "symmetry": "B2 (∥ b)", "relative_intensity": 0, "raman_active": true, "kinetic_energy": "Mg 38%, S 34%, Ba 18%"}, {"frequency_cm-1": 153, "symmetry": "B1 (∥ a)", "relative_intensity": 38, "raman_active": true, "kinetic_energy": "S 77%, Mg 22%"}, {"frequency_cm-1": 158, "symmetry": "A1 (∥ c)", "relative_intensity": 0, "raman_active": true, "kinetic_energy": "Mg 50%, S 35%"}, {"frequency_cm-1": 159, "symmetry": "A2", "relative_intensity": null, "raman_active": true, "kinetic_energy": "S 78%, Mg 21%"}, {"frequency_cm-1": 165, "symmetry": "B2 (∥ b)", "relative_intensity": 3, "raman_active": true, "kinetic_energy": "S 38%, Mg 30%, Ba 20%"}, {"frequency_cm-1": 181, "symmetry": "A2", "relative_intensity": null, "raman_active": true, "kinetic_energy": "S 96%"}, {"frequency_cm-1": 181, "symmetry": "B1 (∥ a)", "relative_intensity": 0, "raman_active": true, "kinetic_energy": "S 97%"}, {"frequency_cm-1": 187, "symmetry": "A1 (∥ c)", "relative_intensity": 11, "raman_active": true, "kinetic_energy": "S 86%"}, {"frequency_cm-1": 194, "symmetry": "B2 (∥ b)", "relative_intensity": 0, "raman_active": true, "kinetic_energy": "S 88%"}, {"frequency_cm-1": 204, "symmetry": "A2", "relative_intensity": null, "raman_active": true, "kinetic_energy": "S 92%"}, {"frequency_cm-1": 206, "symmetry": "B1 (∥ a)", "relative_intensity": 31, "raman_active": true, "kinetic_energy": "S 89%"}, {"frequency_cm-1": 208, "symmetry": "A1 (∥ c)", "relative_intensity": 0, "raman_active": true, "kinetic_energy": "S 80%"}, {"frequency_cm-1": 213, "symmetry": "B2 (∥ b)", "relative_intensity": 6, "raman_active": true, "kinetic_energy": "S 85%"}, {"frequency_cm-1": 216, "symmetry": "A2", "relative_intensity": null, "raman_active": true, "kinetic_energy": "S 97%", "motion": "stretches Zr–S"}, {"frequency_cm-1": 218, "symmetry": "B1 (∥ a)", "relative_intensity": 8, "raman_active": true, "kinetic_energy": "S 99%", "motion": "stretches Zr–S"}, {"frequency_cm-1": 222, "symmetry": "A1 (∥ c)", "relative_intensity": 23, "raman_active": true, "kinetic_energy": "S 60%, Zr 40%", "motion": "stretches Zr–S"}, {"frequency_cm-1": 228, "symmetry": "B2 (∥ b)", "relative_intensity": 100, "raman_active": true, "kinetic_energy": "S 60%, Zr 27%", "motion": "stretches Zr–S"}, {"frequency_cm-1": 233, "symmetry": "B2 (∥ b)", "relative_intensity": 1, "raman_active": true, "kinetic_energy": "S 92%"}, {"frequency_cm-1": 237, "symmetry": "A1 (∥ c)", "relative_intensity": 0, "raman_active": true, "kinetic_energy": "S 89%"}, {"frequency_cm-1": 242, "symmetry": "B2 (∥ b)", "relative_intensity": 13, "raman_active": true, "kinetic_energy": "S 94%"}, {"frequency_cm-1": 250, "symmetry": "A1 (∥ c)", "relative_intensity": 6, "raman_active": true, "kinetic_energy": "S 88%"}, {"frequency_cm-1": 263, "symmetry": "A1 (∥ c)", "relative_intensity": 3, "raman_active": true, "kinetic_energy": "S 75%"}, {"frequency_cm-1": 265, "symmetry": "B2 (∥ b)", "relative_intensity": 2, "raman_active": true, "kinetic_energy": "S 95%"}, {"frequency_cm-1": 279, "symmetry": "A1 (∥ c)", "relative_intensity": 6, "raman_active": true, "kinetic_energy": "S 89%"}, {"frequency_cm-1": 287, "symmetry": "A1 (∥ c)", "relative_intensity": 2, "raman_active": true, "kinetic_energy": "S 86%", "motion": "stretches Zr–S"}, {"frequency_cm-1": 293, "symmetry": "B2 (∥ b)", "relative_intensity": 6, "raman_active": true, "kinetic_energy": "S 73%, Zr 18%", "motion": "stretches Zr–S"}, {"frequency_cm-1": 296, "symmetry": "B2 (∥ b)", "relative_intensity": 6, "raman_active": true, "kinetic_energy": "S 82%", "motion": "stretches Zr–S"}, {"frequency_cm-1": 328, "symmetry": "A1 (∥ c)", "relative_intensity": 1, "raman_active": true, "kinetic_energy": "S 89%", "motion": "stretches Zr–S"}, {"frequency_cm-1": 330, "symmetry": "B2 (∥ b)", "relative_intensity": 8, "raman_active": true, "kinetic_energy": "S 87%", "motion": "stretches Zr–S"}, {"frequency_cm-1": 381, "symmetry": "A2", "relative_intensity": null, "raman_active": true, "kinetic_energy": "Mg 54%, S 46%", "motion": "stretches Mg–S"}, {"frequency_cm-1": 382, "symmetry": "B1 (∥ a)", "relative_intensity": 19, "raman_active": true, "kinetic_energy": "Mg 54%, S 46%", "motion": "stretches Mg–S"}, {"frequency_cm-1": 402, "symmetry": "A1 (∥ c)", "relative_intensity": 23, "raman_active": true, "kinetic_energy": "Mg 70%, S 29%", "motion": "stretches Mg–S"}, {"frequency_cm-1": 425, "symmetry": "B2 (∥ b)", "relative_intensity": 3, "raman_active": true, "kinetic_energy": "Mg 65%, S 33%", "motion": "stretches Mg–S"}]}, "ground_state": {"method": "r²SCAN+rVV10", "program": "dft", "energy_above_hull_meV_per_atom": 39, "magnetic_order": "none"}, "notes_on_the_results": {"notes": ["The Born charges, as means over directions and each element's atoms, are 2.75 for Ba, 1.86 for Mg, 5.02 for Zr and −2.48 for S. A line's dipole needn't follow from the mean Born charges, since their principal values run from 2.43 to 3.59 for Ba, from 1.40 to 2.37 for Mg, from 2.95 to 7.15 for Zr and from −4.13 to −1.38 for S."]}, "run_times": {"this_property": ["r²SCAN+rVV10 finite-difference Γ-point phonons with their ground state (18 atoms, 81 k-points): 6.3 min on 16 vCPUs (Intel Xeon).", "r²SCAN DFPT permittivity and Born charges with their ground state (18 atoms, 81 k-points, further k-points of its own for the field's response): 51 s on 16 vCPUs (AMD EPYC).", "Together these used 1.9 vCPU-hours."]}}